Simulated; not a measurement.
{"formula": "La2SeF4", "space_group": "R-3m", "property": "dielectric response", "method": {"name": "r²SCAN perturbation theory, at 0 K", "program": "dft", "known_error": "In our tests against measurements, in r²SCAN, electronic permittivities of main-group and closed-shell compounds were typically 4% too high (65 crystals), and static ones under 20 were 4% off (85, mostly measured at room temperature)."}, "notes": ["The indices and the reflectance, at normal incidence, hold well below the gap and above the vibrations, and the polarisability is by Clausius and Mossotti's relation. A single permittivity is a mean over directions, and the single index and the reflectance follow from the mean electronic permittivity. The principal indices are listed lowest first, and the birefringence is their spread.", "Tensors have x along a and y in the plane of a and b, and a Born tensor is that of the atom at its site's listed position, with a row for each direction of the field. An element's sites are numbered in the structure's order.", "The listed frequencies are harmonic, at Γ and transverse, with each degenerate set given once. Stability away from Γ wasn't calculated.", "The remaining notes are on the crystal's structure and ground state.", "The gap of a halide in r²SCAN is typically 25 to 35% too narrow, by our tests."], "structure": {"cell": {"a": 4.186, "c": 23.311}, "sites": [["La", "6c", 0, 0, 0.2429], ["Se", "3a", 0, 0, 0], ["F", "6c", 0, 0, 0.1389], ["F", "6c", 0, 0, 0.4317]], "relaxed_in": "r²SCAN", "starting_structure": "a calculated one, made by putting other elements into a structure from the Materials Project or the Crystallography Open Database and relaxing it with the learned potential PET-OMat"}, "values": {"static_permittivity": 15.8, "electronic_permittivity": 4.09, "ionic_permittivity": 11.7, "refractive_index": 2.02, "principal_refractive_indices": [1.97, 2.047, 2.047], "birefringence": 0.077, "reflectance_below_the_gap": 0.114, "electronic_polarisability_Å3_per_formula_unit": 14.3, "static_permittivity_tensor": [[15.6, 0, 0], [0, 15.6, 0], [0, 0, 16.2]], "electronic_permittivity_tensor": [[4.19, 0, 0], [0, 4.19, 0], [0, 0, 3.88]], "born_charges_e": [{"site": "La", "mean": 4.25, "tensor": [[4.27, 0, 0], [0, 4.27, 0], [0, 0, 4.23]]}, {"site": "Se", "mean": -2.14, "tensor": [[-2.28, 0, 0], [0, -2.28, 0], [0, 0, -1.86]]}, {"site": "F1", "mean": -1.58, "tensor": [[-1.18, 0, 0], [0, -1.18, 0], [0, 0, -2.4]]}, {"site": "F2", "mean": -1.6, "tensor": [[-1.96, 0, 0], [0, -1.96, 0], [0, 0, -0.9]]}], "infrared_active_frequencies_cm-1": [109, 136, 177, 188, 314, 349], "permittivity_that_each_adds": [2.15, 3.33, 4.96, 0.0, 0.77, 0.52], "other_optical_frequencies_cm-1": [77, 147, 240, 243, 302, 356], "highest_polar_longitudinal_frequency_cm-1": 426}, "ground_state": {"method": "r²SCAN", "program": "dft", "energy_above_hull_meV_per_atom": 0, "magnetic_order": "none"}, "notes_on_the_results": {"notes": ["Of the 11.7 that the ions add to the mean permittivity, 4.96 comes from the vibration at 177 cm⁻¹ (kinetic energy 81% F and 19% La), 3.33 from that at 136 cm⁻¹ (38% Se, 32% La and 29% F) and 2.15 from that at 109 cm⁻¹ (81% Se and 15% La). The polar vibrations' mean frequency, weighted by what each adds and taken over inverse squares, is 148 cm⁻¹.", "The lowest optical vibration's kinetic energy is 93% La, and the highest one's 98% F.", "The structure's symmetry forbids piezoelectricity."]}, "run_times": {"this_property": ["r²SCAN DFPT Γ-point phonons, permittivity and Born charges with their ground state (7 atoms, 100 k-points, further k-points of its own for the field's response): 15 s on 16 vCPUs (AMD EPYC)."]}}